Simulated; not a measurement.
{"formula": "BaAu2SnSeS3", "space_group": "P1", "property": "lattice thermal conductivity", "of": {"temperature_K": 600}, "method": {"name": "the phonons' Boltzmann equation with three-phonon, four-phonon and isotope scattering, and wave-like tunnelling between branches, on forces from r²SCAN+rVV10", "program": "The DFT code, phono3py 4.13 and FourPhonon 1.3, with our own scripts for the force constants", "known_error": "In our tests near 300 K, some in PBEsol, crystals that were too anharmonic for this method or had imaginary modes came out at 0.3 to 4 times the measured value."}, "notes": ["Se and S are ordered here on sites with like surroundings, over which a real sample may mix them at random. The conductivity is the ordered model's. Scattering by disorder is left out, so the disordered alloy's may be several times lower, above all where it mixes unlike masses.", "An element's sites are numbered in the order in which the structure lists them.", "Wavevectors q are in the reciprocal axes of the conventional cell.", "The values leave out spin–orbit coupling."], "caution": "Some of these results are doubtful; see the notes after them.", "values": {"conductivity_W_per_m_K": null}, "structure": {"cell": {"a": 6.552, "b": 6.53, "c": 6.57, "alpha": 119.42, "beta": 102.71, "gamma": 105.9}, "sites": [["Ba", "1a", 0, 0, 0], ["Au", "1a", 0.3228, 0.504, 0.8239], ["Au", "1a", 0.6934, 0.4989, 0.1655], ["Sn", "1a", 0.5023, 0.0072, 0.497], ["Se", "1a", 0.5038, 0.6004, 0.4594], ["S", "1a", 0.1531, 0.0456, 0.5383], ["S", "1a", 0.496, 0.9617, 0.1053], ["S", "1a", 0.8568, 0.3851, 0.8709]], "relaxed_in": "r²SCAN+rVV10", "starting_structure": "a calculated one from the Open Quantum Materials Database"}, "ground_state": {"method": "r²SCAN+rVV10", "program": "dft", "energy_above_hull_meV_per_atom": 32, "magnetic_order": "none"}, "notes_on_the_results": {"notes": ["The conductivity isn't settled, since in displacements as large as thermal motion's at 600 K the cubic forces are 30.5% of the harmonic ones, and we trust force constants of the lattice at rest only up to 30%. The fitted force constants give no imaginary phonon.", "Its phonons' widths are on average 8.5% of their frequencies, where we trust this perturbation theory only up to 8%. Without four-phonon scattering, whose calculated rates are unsure once they are so high, the mean width would be 4.2%. The solution itself came to 0.49 W/(m K), as a mean over directions. That and the figures below may be far off, and count as no values. In our tests, crystals that were too anharmonic mostly came out at 0.4 to 0.9 times their measured conductivities, but CuI at 4 times. The force constants were fitted to the forces in 296 randomly displaced supercells, with Born charges found by perturbation theory with r²SCAN.", "By direction, the solution came to 0.47 W/(m K) along a, 0.47 along b and 0.45 along c, and its principal values are 0.31, 0.48 and 0.69. The lowest lies 47° from c.", "The heat capacity is 1.53 MJ/(m³ K). In displacements as large as classical thermal motion's, the cubic forces are 31% of the harmonic ones. The strongest bonds set that figure, which says little of a loosely held atom. Over all the modes, most of which carry little heat, the phonons' widths are on average 8.5% of their frequencies, and would be 4.2% without four-phonon scattering. Four-phonon collisions make 24% of the scattering of those that carry the heat.", "Half of the heat is carried by phonons below 26 cm⁻¹, and nine tenths below 69, in a spectrum that reaches 346 and whose widest gap runs from 230 to 295. Half is carried by free paths of over 6.3 nm, in modes that hold 1.2% of the heat capacity. Half is carried by phonons that are faster than 1.2 km/s, and half by those that live longer than 4.9 ps. These medians follow whichever modes still carry the heat, so more scattering can raise them. Those figures are of the mean over directions. In the worst one, half of the heat is carried by modes that hold 0.45% of the heat capacity, and the carriers' velocities have a median component that way of 0.89 km/s, and their lifetimes a median of 5.3 ps. In the best, those are 0.92%, 0.99 km/s and 4.5 ps.", "By frequency, in steps of 10 cm⁻¹ from zero, the shares of the heat are 12, 25, 23, 14, 6, 6, 3, 2, 2 and 2%, with 3% above 100. By branch, counted from the lowest at each wavevector, the first 6 carry 23, 28, 24, 3, 2 and 2%, and the other 18 together 17%.", "These are the 8 modes with the largest shares of the heat on this mesh of 1,331 wavevectors, each with its number of equivalent wavevectors, its frequency, speed and lifetime, and their joint share: branch 3 at q = (1/11, −1/11, 0), ×2, 18 cm⁻¹, 3.0 km/s, 16 ps, 2.0%; branch 2 at q = (0, 0, 1/11), ×2, 10 cm⁻¹, 1.6 km/s, 50 ps, 1.8%; branch 3 at q = (0, 0, 1/11), ×2, 17 cm⁻¹, 3.0 km/s, 14 ps, 1.7%; branch 3 at q = (1/11, 0, 0), ×2, 13 cm⁻¹, 2.4 km/s, 21 ps, 1.7%; branch 1 at q = (0, 1/11, 0), ×2, 7 cm⁻¹, 1.5 km/s, 54 ps, 1.6%; branch 3 at q = (0, 1/11, −1/11), ×2, 13 cm⁻¹, 2.3 km/s, 21 ps, 1.6%; branch 2 at q = (1/11, −1/11, 0), ×2, 10 cm⁻¹, 1.7 km/s, 35 ps, 1.4%; branch 3 at q = (1/11, −1/11, 1/11), ×2, 19 cm⁻¹, 2.3 km/s, 18 ps, 1.2%. The modes nearest Γ also stand for the longer waves that the mesh misses, so their shares, and those of the lowest frequencies, depend on the mesh. The four-phonon rates are sampled at random, so the lifetime and share of a mode that is scattered mostly that way can be far off.", "It would be 28% higher without four-phonon scattering, the same with one isotope of each element, and the same by relaxation times. Tunnelling between modes gives 24% of it, or 0.12 W/(m K), which is left out of the shares of the heat above. Our own correction for the longest sound waves, which phono3py's mesh samples poorly, gives 9% of the conductivity. In grains of 100 nm, whose walls scatter every phonon, it is 0.44 W/(m K), or 90% as much. That includes 0.12 W/(m K) of tunnelling, which was calculated again with the walls' scattering added to the modes' widths. Of the heat in those grains, tunnelling aside, half is carried below 27 cm⁻¹ and nine tenths below 73, and the lowest three branches carry 72%. With tunnelling, the conductivity within such a grain is 0.42 W/(m K) along a, 0.41 along b and 0.41 along c. Tunnelling isn't calculated again for the mean values without four-phonon scattering and with one isotope of each element, but is held at 0.12 W/(m K).", "By the fitted force constants, the lowest optical mode at Γ is 36 cm⁻¹, with 65% of its kinetic energy on Ba and 17% on Au (13% on Au2); and the lowest mode of the waves that double the cell, at q = (1/2, 0, 1/2), is 16 cm⁻¹, with 33% of its kinetic energy on Au (24% on Au2), 19% on Se, 19% on Sn, 15% on S and 14% on Ba. Under 40 cm⁻¹ the fit can be off by tens of cm⁻¹, and can hide a weak instability. A mode can be low because its atoms are heavy, so these shares needn't show which atom is held most loosely.", "At 600 K its phonons are strongly damped. Heat then also shifts their frequencies, which is left out, and can change the value by a third or more.", "A separate calculation of its harmonic spectrum, by frozen waves, found no imaginary mode at its own wavevectors.", "The remaining notes are on the crystal's structure and ground state.", "At its size, the gap in r²SCAN+rVV10 is typically 20 to 40% too narrow, by our tests, and can be under half the real one."]}, "run_times": {"this_property": ["Drawing of randomly displaced supercells: 1 s on 4 vCPUs (AMD EPYC).", "r²SCAN+rVV10 single point, 214 runs: from 7 s (32 atoms, 2×2×2 k-mesh) to 18 s (40 atoms, 9 k-points) on 16 vCPUs (AMD EPYC), summing to 39 min.", "r²SCAN+rVV10 single point, 86 runs (24 atoms): from 14 s (9 k-points) to 28 s (12 k-points) on 4 vCPUs (AMD EPYC), summing to 30 min.", "r²SCAN DFPT permittivity and Born charges with their ground state (8 atoms, 5×5×5 k-mesh, further k-points of its own for the field's response): 49 s on 16 vCPUs (AMD EPYC).", "phono3py and FourPhonon, phonon Boltzmann transport with three-phonon scattering and randomly sampled four-phonon processes, after a fit of force constants to given forces (8 atoms, 1,331 three-phonon q-points): 17 min on 16 vCPUs (AMD EPYC).", "Together these used 17 vCPU-hours."]}}